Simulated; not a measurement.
{"formula": "CaZrS3", "space_group": "Pnma", "property": "electric field gradients and quadrupole couplings", "method": {"name": "r²SCAN", "program": "dft", "known_error": "In our tests on 74 crystals, 83 quadrupole couplings of various elements lay typically 10% from the measured ones, and within 25% four times in five, though small ones can be far off."}, "notes": ["The gradients are for atoms at rest. Vzz is the tensor's principal value of largest size. A coupling is the size of eQVzz/h, for the isotope's tabulated quadrupole moment Q (Stone, IAEA, INDC(NDS)-0833, 2021). A site's number counts its element's sites in the structure's order.", "The remaining notes are on the crystal's structure and ground state.", "A crystal with this formula and space group has been made, but this one began from another, predicted structure, and needn't have the same arrangement of atoms.", "The gap in r²SCAN is typically 20 to 30% too narrow, by our tests."], "caution": "Some of these results are doubtful; see the notes after them.", "structure": {"cell": {"a": 7.172, "b": 3.853, "c": 15.087}, "sites": [["Ca", "4c", 0.1246, 0.25, 0.2066], ["Zr", "4c", 0.2582, 0.25, 0.9553], ["S", "4c", 0.0147, 0.25, 0.4074], ["S", "4c", 0.1686, 0.25, 0.7924], ["S", "4c", 0.3747, 0.25, 0.556]], "relaxed_in": "r²SCAN", "starting_structure": "a calculated one from the Alexandria database"}, "values": {"sites": {"Ca": {"Vzz_1e21_V_per_m2": 2.42, "asymmetry": 0.67, "isotope": "43Ca", "quadrupole_coupling_size_MHz": 2.38, "highest_NQR_line_MHz": 0.486}, "Zr": {"Vzz_1e21_V_per_m2": -4.04, "asymmetry": 0.33, "isotope": "91Zr", "quadrupole_coupling_size_MHz": 17.2, "highest_NQR_line_MHz": 5.05}, "S1": {"Vzz_1e21_V_per_m2": -1.8, "asymmetry": 0.91, "Vzz_axis": "along c", "isotope": "33S", "quadrupole_coupling_size_MHz": 3.02, "highest_NQR_line_MHz": 1.71}, "S2": {"Vzz_1e21_V_per_m2": -3.06, "asymmetry": 0.28, "Vzz_axis": "at 88° to its shortest bond (to Zr)", "isotope": "33S", "quadrupole_coupling_size_MHz": 5.14, "highest_NQR_line_MHz": 2.6}, "S3": {"Vzz_1e21_V_per_m2": -2.4, "asymmetry": 0.02, "Vzz_axis": "at 75° to its shortest bond (to Zr)", "isotope": "33S", "quadrupole_coupling_size_MHz": 4.03, "highest_NQR_line_MHz": 2.02}}}, "ground_state": {"method": "r²SCAN", "program": "dft", "energy_above_hull_meV_per_atom": 41, "magnetic_order": "none"}, "notes_on_the_results": {"notes": ["By Löwdin's projections, S1's p orbital along the axis of Vzz holds 1.62 electrons, and the two across it 1.56 each on average; S2's p orbital along the axis of Vzz holds 1.65 electrons, and the two across it 1.59 each on average; S3's p orbital along the axis of Vzz holds 1.63 electrons, and the two across it 1.56 each on average. These counts move charge from anions to cations, so they compare only between sites with like neighbours, and to about 0.03 electron. In our tests an imbalance of under 0.2 electron followed the gradient poorly.", "Where the asymmetry is near 1, Vzz's sign and axis say little.", "The remaining notes are on the crystal's structure and ground state.", "Another structure of this formula, one from the Materials Project in space group Pnma too but with its atoms arranged differently, lies 13 meV per atom below the crystal."]}, "run_times": {"this_property": ["r²SCAN single point with electric field gradients (20 atoms, 96 k-points): 25 s on 4 vCPUs (AMD EPYC).", "r²SCAN single point (20 atoms, 96 k-points): 30 s on 4 vCPUs (AMD EPYC).", "Together these used 3.7 vCPU-minutes."]}}